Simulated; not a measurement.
{"kind": "the pinning of a ferroelectric domain wall by a point defect", "material": "Hf₀.₅Zr₀.₅O₂ (ordered, in planes that alternate along c)", "phase": "the polar orthorhombic phase (Pca2₁), with its long axis a, its polar and spacer layers of oxygen stacked along b, and its polar axis c. Its non-polar parent is taken as the cubic fluorite", "condition": "on its own relaxed lattice", "wall": "180° wall on (010), with the tetragonal pattern reversed and the polar layers in register, which is locally Pbca", "domains": "B is A under the operation (a,b,−c) about a cation's site of the cubic fluorite. The tetragonal pattern is the oxygen columns' alternating shift along a.", "route": "As the wall moves, the threefold oxygens pass through the cations' plane, into the next tetrahedron along c. A layer that is half switched shears towards the monoclinic phase, and isn't counted as a form of this wall.", "defect": "P in place of Hf, with a charge of +1", "site": "at (0, 0, 0) of the non-polar parent's cell", "method": "Plane-wave PAW DFT at 0 K, with no applied field and no zero-point energy, in our DFT code, whose builds are named with the runs below. The main method is r²SCAN+rVV10, on whose forces the structures were relaxed. The periodic cell has 168 sites and two walls, and is 35 Å long. Its vectors are held at the clean cell's, midway through a step. The defect repeats every 7.3 Å along the wall, one to 53 Å², and every energy is for that area. A uniform background balances its charge, with no correction. Its images make a charged sheet, whose field can attract a wall that is more polarisable than a domain. One wall was put at 4 places, 5.0 Å apart. At each, the defect began on its own site, wherever the switching had carried that, and its diffusion wasn't searched. Deep in a domain the defect lies 11.3 Å or more from either wall. Each time DFT relaxed it, the learned potential PET-MAD then relaxed 11 shaken copies, and DFT tried the lowest other forms that it found, and those from the wall's other places, if any. PET-MAD also relaxed up to 10 starts each time with one nearby oxygen moved by about 1 Å. DFT tried up to three low forms from those, and any like forms from the other places, short of a hop, which lowered 1 of the 6 structures, by up to 0.34 eV. A wall's stated distance leaves out any slide or lean of under a fifth of a step. At its lowest place, the host's moves and any empty site count from a clean cell whose wall lies only about there, which can shift them by 0.1 Å or more. A climbing elastic band joins each place to the next. It began on the clean wall's path, and on another too where PET-MAD found a lower one from other orders of the moving rows. The values in r²SCAN, PBEsol, LDA and HSE06 are single points on the main method's structures, stretched to each one's own lattice, which tend to agree better than separate relaxations would. Our DFT code's energies are on a shifted 2×2×1 k-mesh, at a cutoff of 540 eV (510 in HSE06). Its search for lower electronic states was on for each of those points, which were closed shells, without spin.", "numerical_checks": "For 55 cases in AlN, GaN and ZnO, a cell of 1.5 or 2 times the area, with longer columns, changed 54 bindings by 0.012 eV on average (7% of their mean size, and 0.15 eV at most, though some under 0.04 eV rose by half or more), and one by 0.22 eV, or 46% (GaN's N vacancy with a charge of +3, which took another form in the wider cell). But the barrier through the defect, less the clean wall's, fell in 46 of the 47 that have one, on average by about 100% of its mean size, and in nine enough to change its sign. For three defects in PbTiO₃, at 2.25 times the area, those two changes were 27% and 87%. For six at HfO₂'s Pbca wall, at twice the area, they were 7% and 104%, and for a charged vacancy the second changed sign. At another of HfO₂'s (010) walls three bindings fell by 8 to 38%, most for a charged vacancy that had held the wall partway through a step. So barriers, and such bindings, hold only for the cell that is named. Other walls of fluorites, and the niobates, hadn't been compared so. In 16 cases VASP's bindings on the same structures differed by 4% on average. Three times as many shaken copies changed none of 15 defects in AlN, HfO₂ and PbTiO₃ by over 1 meV, but shakes can miss a lower form altogether. Only fluorites can have had such starts, and the method says if they did. ", "series": ["The 180° wall on (010), with the tetragonal pattern reversed and the polar layers in register, which is locally Pbca, moving so that the threefold oxygens pass through the cations' plane, into the next tetrahedron along c, in Hf₀.₅Zr₀.₅O₂ (ordered, in planes that alternate along c), on its own relaxed lattice, with a defect at (0, 0, 0) of the non-polar parent's cell, in a supercell of 168 sites, changing the defect", "The 180° wall on (010), with the tetragonal pattern reversed and the polar layers in register, which is locally Pbca, moving so that the threefold oxygens pass through the cations' plane, into the next tetrahedron along c, with P in place of a cation, with a charge of +1, at (0, 0, 0) of the non-polar parent's cell, in a supercell of 168 sites, changing the crystal"], "lab_check": "No measured wall energy, barrier or binding energy was found for HfO₂ or ZrO₂, so these values are unchecked. Of the first twelve 180° walls calculated in Hf₀.₅Zr₀.₅O₂, the main method's lowest is the one that is locally Pbca, which is the one that has been imaged (PMC8814215). That is a weak test, since earlier calculations agree. A preprint's line scans find more La at two of HfO₂'s walls than in the domains (arXiv:2603.15041), and our mark, set beforehand, was that La paired with a vacancy binds by over 0.05 eV at more than half of the walls. It does so at four of the six that were calculated, one of them by only 0.07 eV, and the other two give no binding, since the vacancy hops. That too is weak, as it tests only a sign, and our rule for telling a hop was settled after those runs.", "doubts": ["Some of these results are doubtful; see the notes after them."], "frame": "The wall lies in the xy plane, with the domain A above it and B below, and a step moves it upwards, so that B grows. From the non-polar parent, A's cations are shifted against its anions towards +x, and B's towards −x, and at a 90° wall both towards +z as well. A row is a line of atoms along x.", "meanings": "The binding energy is how far the lowest of the wall's places lies below the defect deep in the domain that it prefers. It's about zero or negative for a defect that repels the wall. The highest climb is the largest rise from any place to a later one as the wall passes, where steps beyond those calculated are taken to have the clean barrier.", "binding_energy_eV": {"r²SCAN+rVV10": -0.04, "r²SCAN": -0.04, "PBEsol": -0.036, "LDA": -0.037, "HSE06": -0.039}, "energy_deep_in_B_less_that_deep_in_A_eV": {"r²SCAN+rVV10": 0.0, "r²SCAN": 0.001, "PBEsol": 0.0, "LDA": 0.0, "HSE06": 0.001}, "clean_wall's_barrier_eV": {"r²SCAN+rVV10": 0.743, "r²SCAN": 0.774, "PBEsol": 0.729, "LDA": 0.766, "HSE06": 0.849}, "barrier_of_the_step_through_the_defect_upwards_and_downwards_eV": {"r²SCAN+rVV10": [1.386, 1.132], "r²SCAN": [1.426, 1.204], "PBEsol": [1.041, 0.823], "LDA": [0.961, 0.699], "HSE06": [1.469, 1.271]}, "highest_climb_to_pass_the_defect_upwards_and_downwards_eV": {"r²SCAN+rVV10": [1.797, 1.796], "r²SCAN": [1.829, 1.828], "PBEsol": [1.423, 1.423], "LDA": [1.544, 1.544], "HSE06": [1.832, 1.831]}, "agreement": "The methods agree on the sign of the defect's binding energy to the wall, and span 10% of the largest value. The methods agree on the sign of the barrier of the step through the defect, as the mean of its two directions, less the clean wall's, and span 88% of the largest value. The methods agree on the sign of the highest climb to pass the defect, in the harder direction, less the clean wall's barrier, and span 34% of the largest value.", "as_the_wall_passes": {"states": ["defect deep in A", "wall 8.8 Å below the defect", "top of band 1", "wall 3.8 Å below the defect", "top of band 2", "wall 1.2 Å above the defect", "top of band 3", "wall 6.3 Å above the defect", "defect deep in B"], "energies_eV": {"r²SCAN+rVV10": [0.0, 0.04, 1.312, 0.411, 1.797, 0.665, 1.569, 0.079, 0.0], "r²SCAN": [0.0, 0.04, 1.329, 0.403, 1.829, 0.624, 1.581, 0.076, 0.001], "PBEsol": [0.0, 0.036, 1.238, 0.363, 1.404, 0.581, 1.423, 0.067, 0.0], "LDA": [0.0, 0.037, 1.317, 0.441, 1.402, 0.702, 1.544, 0.069, 0.0], "HSE06": [0.0, 0.039, 1.399, 0.363, 1.832, 0.561, 1.6, 0.071, 0.001]}}, "in_r²SCAN+rVV10": {"clean_wall_energy_mJ_per_m2": -31, "single_domain": {"lattice_Å": {"a": 5.251, "b": 5.039, "c": 5.063}, "change_of_polarisation_as_the_wall_passes_by_Berry_phases_µC_per_cm2": 134.4}, "deep_in_A": {"P in place of Hf": {"distances_to_the_nearest_counter_ions_Å": [1.56, 1.57, 1.58, 1.58, 2.69, 2.69, 2.71, 2.77], "Bader_charge": 3.86}, "furthest_move_of_a_host_atom": "O, by 0.96 Å"}, "deep_in_B": {"P in place of Hf": {"distances_to_the_nearest_counter_ions_Å": [1.56, 1.57, 1.58, 1.58, 2.69, 2.69, 2.71, 2.77], "Bader_charge": 3.86}, "furthest_move_of_a_host_atom": "O, by 0.96 Å"}, "at_the_lowest_of_the_wall's_places": {"P in place of Hf": {"distances_to_the_nearest_counter_ions_Å": [1.56, 1.57, 1.58, 1.58, 2.69, 2.69, 2.71, 2.77], "Bader_charge": 3.86}, "furthest_move_of_a_host_atom": "O, by 0.97 Å"}}, "from_the_last_filled_level_to_the_first_empty_one_on_the_k-mesh_deep_in_A_deep_in_B_and_at_the_lowest_place_eV": {"about": "The charged sheet bends the bands across this cell, which can narrow these by 1 eV or more, and in a squat cell its images can widen them. So they're neither the crystal's gap nor a lone defect's level.", "r²SCAN+rVV10": [4.49, 4.48, 4.47], "HSE06": [5.59, 5.58, 5.58], "with_the_walls_and_no_defect": {"r²SCAN+rVV10": 4.6, "HSE06": 5.72}}, "structure_in_r²SCAN+rVV10": {"about": "The atoms within 3.9 Å of the defect at the lowest of the wall's places, in Å from it.", "atoms": ["P 0.000 0.000 0.000", "O 0.853 -0.828 -1.015", "O -1.038 0.851 -0.810", "O 1.013 0.845 0.865", "O -0.883 -0.906 0.953", "O 1.527 -1.684 1.435", "O 1.387 1.706 -1.551", "O -1.357 1.626 1.691", "O -1.540 -1.718 -1.530", "Zr 2.454 -0.060 2.486", "Zr -2.403 2.532 0.183", "Zr -2.439 -0.034 2.518", "Zr 2.472 0.005 -2.519", "Hf 0.018 -2.503 2.498", "Zr 2.501 2.517 -0.122", "O 0.719 -0.662 3.481", "Zr -2.502 -0.155 -2.625", "Hf 0.006 -2.671 -2.478", "Zr -2.562 -2.734 -0.122", "Hf -0.010 2.780 -2.593", "Zr 2.659 -2.719 0.183"]}, "notes_on_the_results": {"doubts": ["Deep in A the defect shifted 1 of the rows beside it by over a third of a reversal.", "Deep in B the defect shifted 1 of the rows beside it by over a third of a reversal.", "Band 1 has more humps than its images resolve, so a lower form or path may have been missed.", "Band 3 has more humps than its images resolve, so a lower form or path may have been missed."]}, "run_times": ["r²SCAN+rVV10 relaxation of the unit cell in our DFT code, with starts or steps proposed by the learned potential PET-MAD, and its Berry phases (12 atoms): 55 s on 8 vCPUs (AMD EPYC).", "r²SCAN+rVV10 relaxations and elastic bands of a clean wall in our DFT code, with starts or steps proposed by the learned potential PET-MAD (84 atoms): 2,424 s on 8 vCPUs (AMD EPYC).", "r²SCAN+rVV10 single points in our DFT code, with a search for lower electronic states (84 atoms): 437 s on 8 vCPUs (AMD EPYC).", "r²SCAN+rVV10 relaxations and elastic bands of the clean wall in the defect's cell, in our DFT code, with starts or steps proposed by the learned potential PET-MAD (168 atoms): 2,375 s on 16 vCPUs (AMD EPYC).", "r²SCAN+rVV10 relaxations of the defect with the wall at one place, in our DFT code, with starts or steps proposed by the learned potential PET-MAD, 6 runs (168 atoms): 389 to 1,121 s each on 16 vCPUs (AMD EPYC, Intel Xeon).", "r²SCAN+rVV10 relaxations in our DFT code, where the defect's forms at the wall's places differed, from each other's, 6 runs (168 atoms): 7 to 5,956 s each on 16 vCPUs (Intel Xeon).", "a search by the learned potential PET-MAD for forms of the defect with one anion moved far, and r²SCAN+rVV10 relaxations in our DFT code of any low ones, 6 runs: 66 to 100 s each on 16 vCPUs (AMD EPYC, Intel Xeon).", "r²SCAN+rVV10 elastic bands of one step of the wall, in our DFT code, with starts or steps proposed by the learned potential PET-MAD, 3 runs (168 atoms): 2,808 to 3,842 s each on 16 vCPUs (AMD EPYC).", "r²SCAN+rVV10 single points in our DFT code, with a search for lower electronic states, 2 runs (168 atoms): 890 to 5,867 s each on 16 vCPUs (AMD EPYC, Intel Xeon).", "r²SCAN relaxation of the unit cell in our DFT code, with starts or steps proposed by the learned potential PET-MAD, and its Berry phases (12 atoms): 61 s on 8 vCPUs (AMD EPYC).", "r²SCAN single points in our DFT code, with a search for lower electronic states, 2 runs (168 atoms): 510 to 4,252 s each on 16 vCPUs (AMD EPYC, Intel Xeon).", "PBEsol relaxation of the unit cell in our DFT code, with starts or steps proposed by the learned potential PET-MAD, and its Berry phases (12 atoms): 62 s on 8 vCPUs (AMD EPYC).", "PBEsol single points in our DFT code, with a search for lower electronic states, 2 runs (168 atoms): 117 to 332 s each on 16 vCPUs (AMD EPYC, Intel Xeon).", "LDA relaxation of the unit cell in our DFT code, with starts or steps proposed by the learned potential PET-MAD, and its Berry phases (12 atoms): 55 s on 8 vCPUs (AMD EPYC).", "LDA single points in our DFT code, with a search for lower electronic states, 2 runs (168 atoms): 130 to 355 s each on 16 vCPUs (AMD EPYC).", "HSE06 relaxation of the unit cell in our DFT code, with starts or steps proposed by the learned potential PET-MAD (12 atoms): 60 s on 8 vCPUs (AMD EPYC).", "HSE06 single points in our DFT code, with a search for lower electronic states (168 atoms): 93 s on one H200.", "HSE06 single points in our DFT code, with a search for lower electronic states (168 atoms): 169 s on one H100."]}